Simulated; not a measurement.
{"formula": "BiGa2RuO8", "space_group": "Cmmm", "property": "relaxed structure and formation energy", "method": {"name": "r²SCAN", "program": "dft", "known_error": "On oxides and halides in our tests, it missed measured formation enthalpies by 0.07 eV per atom and volumes by 1% on average. Its competing phases and elements may have used any of our builds. Put on one zero, their energies agreed within 0.13 meV per atom in nine of ten, but about one magnetic run in fifty ended in another state."}, "notes": ["A learned potential took the relaxation's first steps, and DFT finished it. No distortion of lower symmetry was looked for, except any that an order of spins or orbitals brings, so the crystal may be unstable against one.", "The values with spin–orbit coupling rest on a further run, with no atom moved and the spins started along c. All the others leave it out. In our tests on four compounds of Pb, formation energies lay 0.12 eV per atom below measured enthalpies on average without the coupling, and 0.03 below with it.", "The hull is built from a list of measured and predicted phases of these elements, in the same method. Most of those were relaxed by a learned potential and then loosely by DFT, which in a few left the potential's cell as it was.", "In our tests the cohesive energies of 22 transition metals missed by 0.4 eV per atom on average, and a compound carries its elements' errors in proportion.", "Without spin–orbit coupling, which lowers free atoms of Tl, Pb, Bi and Po, the cohesive energy is too high.", "A label such as O1 counts that element's sites, in the structure's order.", "Our list of phases has no other structure of this formula, so none was compared.", "Its gap is called direct or indirect in the zone of the magnetic cell, which is twice as large as the crystal's primitive cell and folds its bands.", "The magnetic orders were compared without spin–orbit coupling, which is strong on Ru, and can change which is lowest.", "r²SCAN can choose the wrong magnetic order, or give one to a crystal that really has none."], "caution": "Some of these results are doubtful; see the notes after them.", "structure": {"cell": {"a": 6.454, "b": 6.513, "c": 6.286}, "sites": [["Bi", "2a", 0, 0, 0], ["Ga", "4l", 0, 0.5, 0.2533], ["Ru", "2d", 0, 0, 0.5], ["O", "4g", 0.3192, 0, 0], ["O", "4h", 0.2939, 0, 0.5], ["O", "8n", 0, 0.2005, 0.2694]], "relaxed_in": "r²SCAN", "before_relaxation": {"source": "a calculated one from the Alexandria database", "space_group": "Cmmm", "cell": {"a": 6.572, "b": 6.64, "c": 6.37}, "sites": [["Bi", "2a", 0, 0, 0], ["Ga", "4l", 0, 0.5, 0.2542], ["Ru", "2d", 0, 0, 0.5], ["O", "4g", 0.322, 0, 0], ["O", "4h", 0.2955, 0, 0.5], ["O", "8n", 0, 0.1995, 0.2735]]}}, "values": {"formation_energy_eV_per_atom": -1.408, "energy_above_hull_meV_per_atom": 61, "cohesive_energy_eV_per_atom": 4.49, "band_gap_eV": 0.37, "gap_is_direct": false, "least_direct_gap_eV": 0.45, "density_g_per_cm3": 7.26, "volume_Å3_per_atom": 11.01, "magnetic_order": "antiferromagnetic", "kind_of_order_is_decided_in_this_method": true, "net_moment_μB_per_formula_unit": 0.0, "formation_energy_with_spin_orbit_eV_per_atom": -1.369, "band_gap_with_spin_orbit_eV": 0.37, "dimensions_of_bonding": 3, "is_polar": false, "nearest_neighbours_Å": {"Ru–O": 1.9, "Ga–O": 1.95, "Bi–O": 2.06}, "neighbours": {"Bi": "6 O (2 at 2.06 and 4 at 2.14 Å) [BiO₆ octahedron, angles 75 to 105°]", "Ga": "6 O (2 at 1.95, 2 at 1.97 and 2 at 2.04 Å) [GaO₆ octahedron, angles 72 to 103°]", "Ru": "6 O (2 at 1.90 and 4 at 1.95 Å) [RuO₆ octahedron, angles 84 to 96°]", "O1": "2 Ga at 1.97 Å and 1 Bi at 2.06 Å", "O2": "1 Ru at 1.90 Å and 2 Ga at 2.04 Å", "O3": "1 Ru at 1.95 Å, 1 Ga at 1.95 Å and 1 Bi at 2.14 Å"}, "shortest_distances_of_other_pairs_Å": {"Ga–Ga": 3.1, "Bi–Ru": 3.14, "Ga–Ru": 3.58, "Bi–Ga": 3.6}, "lowest_mixture_of_other_formulas": [{"formula": "BiRuO4", "space_group": "P2_1/c", "share_of_atoms": 0.5, "formation_energy_eV_per_atom": -1.193, "structure_is_from": "Alexandria"}, {"formula": "Ga2O3", "space_group": "C2/m", "share_of_atoms": 0.417, "formation_energy_eV_per_atom": -2.087, "structure_is_from": "the Materials Project"}, {"formula": "O2", "space_group": "C2/m", "share_of_atoms": 0.083, "formation_energy_eV_per_atom": -0.028, "structure_is_from": "the Materials Project"}], "energy_above_that_mixture_meV_per_atom": 61}, "notes_on_the_results": {"notes": ["Through its 6 O, Bi shares edges with 2 Ru, and corners with 8 Ga. Through its 6 O, Ga shares edges with 2 Ga, and corners with 4 Bi and 4 Ru. Through its 6 O, Ru shares edges with 2 Bi, and corners with 8 Ga.", "The formation energy is relative to rhombohedral Bi, α-Ga, hcp Ru and O₂ molecules.", "Spin–orbit coupling changes the gap by at most a third, and on average narrows the direct gaps by under a third of the least one, so the bands are taken not to be inverted by it.", "Without a U, the gap in r²SCAN of a compound with moments on an open d shell can be several times too narrow."]}, "run_times": {"relaxation_and_ground_state": ["The learned potential PET-MAD, first guess at the structure, which DFT may not use (12 atoms): 11 s on 4 vCPUs (AMD EPYC).", "r²SCAN single point, 7 runs (12 atoms): from 8 s (200 k-points, light settings) to 15 s (256 k-points, spin-polarised, light settings) on 4 vCPUs (AMD EPYC), summing to 93 s.", "r²SCAN single point, 7 runs (spin-polarised): from 9 s (24 atoms, 5×5×5 k-mesh, light settings) to 21 s (24 atoms, 108 k-points, light settings) on 16 vCPUs, summing to 93 s.", "r²SCAN relaxation (12 atoms, 256 k-points, spin-polarised, 7 steps): 15 s on 16 vCPUs (AMD EPYC).", "r²SCAN single point with band energies, 3 runs (24 atoms, spin-polarised): from 13 s (48 k-points, bands at 11 k-points) to 25 s (128 k-points, bands at 96 k-points) on 16 vCPUs (AMD EPYC), summing to 60 s.", "r²SCAN+SOC single point with band energies, 2 runs (24 atoms, 48 k-points): 17 s (bands at 11 k-points) and 35 s (with a search for the band edges over many further k-points) on 16 vCPUs (AMD EPYC).", "Together these used 66 vCPU-minutes."]}}